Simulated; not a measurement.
{"formula": "Zr3Pd3In2Al", "space_group": "Amm2", "property": "plasma frequency and Fermi velocity", "method": {"name": "r²SCAN", "program": "The DFT code and BoltzTraP2 26.3.1", "known_error": "In our tests on 28 metals, its plasma frequencies missed the measured ones by 13% in the median and were mostly too high, most of all in the magnets Fe and FeSn, at 1.7 and 2.6 times the measured."}, "notes": ["BoltzTraP2 interpolated the bands from 539 irreducible k-points. The sums over the Fermi surface are at 300 K, without spin–orbit coupling. The plasma frequency is Drude's, unscreened. All electrons are taken to have one mean free path λ, which isn't calculated. Correlations that make electrons heavier are left out."], "caution": "Some of these results are doubtful; see the notes after them.", "values": {"plasma_frequency_eV": 2.58, "rms_fermi_velocity_1e5_m_per_s": 3.85, "resistivity_times_mean_free_path_1e-16_ohm_m2": 29.0, "lowest_plasma_frequency_eV": 0.92, "highest_plasma_frequency_eV": 4.26, "resistivity_times_mean_free_path_along_best_axis_1e-16_ohm_m2": 10.6, "resistivity_times_mean_free_path_along_worst_axis_1e-16_ohm_m2": 210}, "structure": {"cell": {"a": 3.605, "b": 12.89, "c": 7.318}, "sites": [["Zr", "2a", 0, 0, 0], ["Zr", "4d", 0, 0.1969, 0.3841], ["Pd", "2a", 0, 0, 0.569], ["Pd", "4e", 0.5, 0.1619, 0.0992], ["In", "4e", 0.5, 0.1323, 0.7224], ["Al", "2b", 0.5, 0, 0.3277]], "relaxed_in": "r²SCAN", "starting_structure": "a calculated one from the Open Quantum Materials Database"}, "ground_state": {"method": "r²SCAN", "program": "dft", "energy_above_hull_meV_per_atom": 1, "magnetic_order": "none"}, "notes_on_the_results": {"notes": ["The plasma frequency is 4.26 eV along a, 0.96 along b and 0.92 along c, with a root mean square of 2.58. On their own k-mesh, these sums have 0.32 states per eV and atom at the Fermi level.", "The resistivity times λ is 10.6 × 10⁻¹⁶ Ω m² along a, 206 along b and 210 along c, with a harmonic mean of 29.0.", "Its free electrons move almost only along one direction. Such a metal often opens a gap by a Peierls distortion, which needs a larger cell or less symmetry than the relaxation allows."]}, "run_times": {"this_property": ["r²SCAN single point with band energies (9 atoms, 256 k-points, bands at 92 k-points): 29 s on 4 vCPUs (AMD EPYC).", "r²SCAN single point with band energies, 4 runs (9 atoms, 256 k-points): from 18 s (bands at 539 k-points) to 28 s (bands at 320 k-points) on 16 vCPUs (AMD EPYC), summing to 89 s.", "BoltzTraP2, band interpolation and Boltzmann transport, 3 runs (9 atoms, 5 bands): from 4 s (92 irreducible k-points) to 6 s (539 irreducible k-points) on 4 vCPUs (AMD EPYC), summing to 14 s.", "Together these used 27 vCPU-minutes."]}}